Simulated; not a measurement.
{"series": "Selective deposition: Ru(EtCp)(NC₄H₄) [(ethylcyclopentadienyl)(pyrrolyl)ruthenium], with no inhibitor, on two surfaces. The first is each member in turn, and the second is amorphous SiO₂ with 4.1 OH per nm²", "what_changes": "the first surface", "about": "These values are gathered from the members' own records, and the series may have further members that aren't given here. A pair of members is compared in the methods that have both. The methods disagree on it if two put it in opposite orders, each by more than any stated margin, and it's otherwise too close to tell if one is within that margin. Signs are counted likewise. A percentage is null where the mean size is within the margin. Agreement between methods doesn't show that they're right.", "quantities": [{"quantity": "log₁₀ of the precursor's uptake on the first surface over that on the second, at 250 °C", "methods_and_checks": ["Plane-wave PAW DFT, on periodic slabs. Learned potentials quenched any glass and proposed the poses and paths, and r²SCAN+rVV10 refined the lowest, so it gives the structures, bond lengths and charges. The other functionals' energies are single points on those structures, with hybrids only where the slab has a gap. A lower pose or path may exist, and only a few sorts of first reaction were searched. Rates are by transition-state theory, with the precursor at 10 Pa, and some vibrations only estimated. They can't exceed the collisions, so methods that reach that limit agree whatever their barriers. The precursor's uptake is how often an empty site gains it for at least a second. Where the bound molecule stays that long, every collision is assumed to count, less any that a calculated saddle before that state turns back. Otherwise it's the collisions times the chance of its likeliest reaction that leaves its central atom there. It has a range where a product can fall back or carry that atom off, or where the whole molecule, if it ignored its neighbours, would fill most sites but leaves within a second, as the further step that uses that state up takes a second or no time. Where r²SCAN+rVV10 has a by-product leave within that second, its calculated exit is the further step, and gives no range. A method that gives a member such a range has no value for it, so the tallies leave it out, and can overstate the agreement. An H that splits off on a metal is assumed not to return. rev-vdW-DF2 and optB88-vdW are close kin, so their agreement shows little. A star marks what is bound to the surface, and ·H a molecule or ligand that has taken up a hydrogen. This method's transition states missed our check against measurements: r²SCAN+rVV10 put 18 of 19, mostly of small molecules on silicon and metals, lower against the gas than experiments do, and was off by 0.38 eV on average (76% of their mean size, or 3.7 decades in a rate at 250 °C), and rev-vdW-DF2 by 0.30 eV (59%). A second check judged r²SCAN+rVV10's mean errors by pass marks that we fixed beforehand. Its measurements are mostly of small molecules, and its desorptions mostly of weakly bound ones, near 200 K. The 55 free-energy barriers to desorption from metals were 22% off, mostly too high, which passes, but is no better than guessing one value for all (rev-vdW-DF2 was 30% off, mostly too low, and misses). Without Au and Ag r²SCAN+rVV10's error is 32%, which would miss. The 31 on bare oxides and graphite were 18% off, which passes (rev-vdW-DF2 was 29% off, and misses). The 20 prefactors of desorption were 1.5 decades off, mostly too high, which only just passes, but is no better than guessing one value for all. The 16 free-energy barriers to a first reaction on metals were 26% off, mostly too low, which misses (rev-vdW-DF2 was 26% off, mostly too low, and misses). The 14 free-energy barriers to a layer's decomposition on metals were 51% off, mostly too high, which misses, and is no better than guessing one value for all (rev-vdW-DF2 was 50% off, and misses). The worst was four times too high, in a perfect layer that left its fragments no free site, and 3 more layers gave no value. The 10 chances that a precursor reacts at a collision were 4.2 decades off, too high in 8, which misses, and is no better than guessing one value for all (rev-vdW-DF2 was 4.0 decades off, too high in 8, and misses). About half of those references are our estimates from the dose that saturates a face, whereas the calculation is for its best site. The 12 chances that H₂ or CH₄ reacts at a collision with a metal were 1.6 decades off, too high in 12, which passes (rev-vdW-DF2 was 1.0 decades off, too high in 10, and passes). The 43 full layers' densities were 27% off, which misses. On metals the outcome was right for 42 of 43 molecules that react on heating, and 18 of 27 that leave whole, which misses. Another 5 of its slowest cases hadn't ended. No rate was checked for a precursor of Mo, Ru or Hf, on a native oxide, or for any precursor on a layer. Such calculations failed our test of whether they predict a measured selectivity. A kinetic rule, which we fixed beforehand, turned their energies into a call of growth on one surface, on the other, or with no selectivity. It was right for 22 of 50 published cases (44%), where always saying “no selectivity” is right for 25. Of the 25 selective cases it got 6 and had 3 backwards, and it called 9 of the other 25 selective. Where all the functionals agreed it was right for 19 of 38. On 24 further cases it got 11, as does that same guess. This tests the slabs, the energies and that rule together, and says nothing of any one energy's accuracy. The simpler comparisons of rates that are given here weren't tested themselves, and neither they nor the methods' agreement should be read as a forecast of whether or where a film grows. Each surface is one small, ideal patch, which is taken to stay as it is. A rate is that of the most reactive site that was found, however scarce, so a face with few such sites can seem as reactive as one with many. Steps, grain boundaries, dirt, later reactions, the precursor's decomposition in the gas and the growth of nuclei are left out, so a ratio of first steps' rates isn't a film's selectivity."], "members": [{"member": "Cu₂O(100) with 5.6 bridging OH per nm² (a model of copper's native oxide)", "note": "By r²SCAN+rVV10, on oxidised Cu the precursor is taken up by reacting (O–H* + Ru(EtCp)(NC₄H₄) → O–Ru(EtCp)* + pyrrole), at about 10^-3 s⁻¹. On oxidised Cu part of that reaction's way has no calculated top, so the rate may be too high. On SiO₂ the precursor is taken up by reacting (O–H* + Ru(EtCp)(NC₄H₄) → O–Ru(EtCp)* + pyrrole), at about 10^0 s⁻¹. On SiO₂ part of that reaction's way has no calculated top, so the rate may be too high. On SiO₂ that reaction may have an easier way than the one that is given, so the rate may be too low. Its calculated uptake is at least tenfold faster on SiO₂ by all 4 methods. Its reaction on oxidised Cu has these doubts. A stretch of its way has no located saddle, and a higher one may lie there. Its reaction on SiO₂ has these doubts. Its rate, and any one energy for its whole equation, let the by-product leave as the product takes its settled form, which has more bonds to the face. No barrier to that was searched for, so the rate is an upper limit. A path with a saddle 0.73 eV lower was passed over, for its poorer product or its other stages.", "r²SCAN+rVV10": -2.1, "rev-vdW-DF2": -4.4}, {"member": "a disordered RuO₂ layer on Ru(0001), with 3.8 OH per nm² (a model of ruthenium's native oxide)", "note": "By r²SCAN+rVV10, on oxidised Ru the precursor binds by 2.3 eV and stays, and is assumed to be taken up at every collision, which is an upper limit, as any barrier on its way in is left out. On SiO₂ the precursor is taken up by reacting (O–H* + Ru(EtCp)(NC₄H₄) → O–Ru(EtCp)* + pyrrole), at about 10^0 s⁻¹. On SiO₂ part of that reaction's way has no calculated top, so the rate may be too high. On SiO₂ that reaction may have an easier way than the one that is given, so the rate may be too low. Its calculated uptake is at least tenfold faster on oxidised Ru by r²SCAN+rVV10 and rev-vdW-DF2, but left undecided between the two by optB88-vdW. It's over 1 s⁻¹ on both by optB88-vdW. Its reaction on SiO₂ has these doubts. Its rate, and any one energy for its whole equation, let the by-product leave as the product takes its settled form, which has more bonds to the face. No barrier to that was searched for, so the rate is an upper limit. A path with a saddle 0.73 eV lower was passed over, for its poorer product or its other stages.", "r²SCAN+rVV10": 4.6}, {"member": "amorphous Si₃N₄ with 4.3 NH₂ and 4.3 NH per nm²", "note": "By r²SCAN+rVV10, on Si₃N₄ the precursor is taken up by reacting (N–H* + Ru(EtCp)(NC₄H₄) → N–Ru(EtCp)* + pyrrole), at about 10^-5 s⁻¹. On Si₃N₄ part of that reaction's way has no calculated top, so the rate may be too high. On SiO₂ the precursor is taken up by reacting (O–H* + Ru(EtCp)(NC₄H₄) → O–Ru(EtCp)* + pyrrole), at about 10^0 s⁻¹. On SiO₂ part of that reaction's way has no calculated top, so the rate may be too high. On SiO₂ that reaction may have an easier way than the one that is given, so the rate may be too low. Its calculated uptake is at least tenfold faster on SiO₂ by all 5 methods. Its reaction on Si₃N₄ has these doubts. Its rate, and any one energy for its whole equation, let the by-product leave as the product takes its settled form, which has more bonds to the face. No barrier to that was searched for, so the rate is an upper limit. Its reaction on SiO₂ has these doubts. Its rate, and any one energy for its whole equation, let the by-product leave as the product takes its settled form, which has more bonds to the face. No barrier to that was searched for, so the rate is an upper limit. A path with a saddle 0.73 eV lower was passed over, for its poorer product or its other stages.", "r²SCAN+rVV10": -4.3, "rev-vdW-DF2": -4.1, "ωB97M-V": -6.0}, {"member": "amorphous WO₃ with 4.1 OH per nm² (a model of tungsten's native oxide)", "note": "By r²SCAN+rVV10, on oxidised W the precursor is taken up by reacting (O–H* + Ru(EtCp)(NC₄H₄) → O–Ru(EtCp)* + pyrrole), at about 10^4 s⁻¹. On SiO₂ the precursor is taken up by reacting (O–H* + Ru(EtCp)(NC₄H₄) → O–Ru(EtCp)* + pyrrole), at about 10^0 s⁻¹. On SiO₂ part of that reaction's way has no calculated top, so the rate may be too high. On SiO₂ that reaction may have an easier way than the one that is given, so the rate may be too low. Its calculated uptake is at least tenfold faster on oxidised W by r²SCAN+rVV10 and rev-vdW-DF2, but left undecided between the two by optB88-vdW and HSE06-D3(BJ). It's over 1 s⁻¹ on both by optB88-vdW and HSE06-D3(BJ). Its binding on oxidised W has these doubts. D3's coefficients for W switch near these structures, by a step of about 0.13 eV for each such atom, so HSE06-D3(BJ)'s values are less sure. Its reaction on SiO₂ has these doubts. Its rate, and any one energy for its whole equation, let the by-product leave as the product takes its settled form, which has more bonds to the face. No barrier to that was searched for, so the rate is an upper limit. A path with a saddle 0.73 eV lower was passed over, for its poorer product or its other stages.", "r²SCAN+rVV10": 4.6, "rev-vdW-DF2": 4.8}, {"member": "bare C54-TiSi₂(001)", "note": "By r²SCAN+rVV10, on TiSi₂(001) the precursor binds by 4.4 eV and stays, and is assumed to be taken up at every collision, which is an upper limit, as any barrier on its way in is left out. On TiSi₂(001) its bound state already has a bond far longer than in the gas, and so is partly reacted. On SiO₂ the precursor is taken up by reacting (O–H* + Ru(EtCp)(NC₄H₄) → O–Ru(EtCp)* + pyrrole), at about 10^0 s⁻¹. On SiO₂ part of that reaction's way has no calculated top, so the rate may be too high. On SiO₂ that reaction may have an easier way than the one that is given, so the rate may be too low. Its calculated uptake is at least tenfold faster on TiSi₂(001) by r²SCAN+rVV10 and rev-vdW-DF2, but left undecided between the two by optB88-vdW. It's over 1 s⁻¹ on both by optB88-vdW. Its binding on TiSi₂(001) has these doubts. The bound molecule has a bond far longer than in the gas (Ru–C, by 91%), so it's only loosely called whole. Its binding, and the barriers that count from it, are those of a molecule that has already opened or partly come apart. Its reaction on SiO₂ has these doubts. Its rate, and any one energy for its whole equation, let the by-product leave as the product takes its settled form, which has more bonds to the face. No barrier to that was searched for, so the rate is an upper limit. A path with a saddle 0.73 eV lower was passed over, for its poorer product or its other stages.", "r²SCAN+rVV10": 4.6, "rev-vdW-DF2": 4.8}, {"member": "bare Co(0001)", "note": "By r²SCAN+rVV10, on Co(0001) the precursor binds by 2.9 eV and stays, and is assumed to be taken up at every collision, which is an upper limit, as any barrier on its way in is left out. On Co(0001) its bound state already has a bond far longer than in the gas, and so is partly reacted. On SiO₂ the precursor is taken up by reacting (O–H* + Ru(EtCp)(NC₄H₄) → O–Ru(EtCp)* + pyrrole), at about 10^0 s⁻¹. On SiO₂ part of that reaction's way has no calculated top, so the rate may be too high. On SiO₂ that reaction may have an easier way than the one that is given, so the rate may be too low. Its calculated uptake is at least tenfold faster on Co(0001) by r²SCAN+rVV10 and rev-vdW-DF2, but left undecided between the two by optB88-vdW. It's over 1 s⁻¹ on both by optB88-vdW. Its binding on Co(0001) has these doubts. The bound molecule comes within 2.3 Å of its periodic image, so its energy includes that contact. The bound molecule has a bond far longer than in the gas (Ru–C, by 97%), so it's only loosely called whole. Its binding, and the barriers that count from it, are those of a molecule that has already opened or partly come apart. Its reaction on SiO₂ has these doubts. Its rate, and any one energy for its whole equation, let the by-product leave as the product takes its settled form, which has more bonds to the face. No barrier to that was searched for, so the rate is an upper limit. A path with a saddle 0.73 eV lower was passed over, for its poorer product or its other stages.", "r²SCAN+rVV10": 4.6, "rev-vdW-DF2": 4.8}, {"member": "bare Mo(110)", "note": "By r²SCAN+rVV10, on Mo(110) the precursor binds by 4.5 eV and stays, and is assumed to be taken up at every collision, which is an upper limit, as any barrier on its way in is left out. On Mo(110) its bound state already has a bond far longer than in the gas, and so is partly reacted. On SiO₂ the precursor is taken up by reacting (O–H* + Ru(EtCp)(NC₄H₄) → O–Ru(EtCp)* + pyrrole), at about 10^0 s⁻¹. On SiO₂ part of that reaction's way has no calculated top, so the rate may be too high. On SiO₂ that reaction may have an easier way than the one that is given, so the rate may be too low. Its calculated uptake is at least tenfold faster on Mo(110) by r²SCAN+rVV10 and rev-vdW-DF2, but left undecided between the two by optB88-vdW. It's over 1 s⁻¹ on both by optB88-vdW. Its binding on Mo(110) has these doubts. The bound molecule has a bond far longer than in the gas (Ru–C, by 67%), so it's only loosely called whole. Its binding, and the barriers that count from it, are those of a molecule that has already opened or partly come apart. Its reaction on SiO₂ has these doubts. Its rate, and any one energy for its whole equation, let the by-product leave as the product takes its settled form, which has more bonds to the face. No barrier to that was searched for, so the rate is an upper limit. A path with a saddle 0.73 eV lower was passed over, for its poorer product or its other stages.", "r²SCAN+rVV10": 4.6, "rev-vdW-DF2": 4.8}, {"member": "bare Pt(111)", "note": "By r²SCAN+rVV10, on Pt(111) the precursor binds by 2.3 eV and stays, and is assumed to be taken up at every collision, which is an upper limit, as any barrier on its way in is left out. On SiO₂ the precursor is taken up by reacting (O–H* + Ru(EtCp)(NC₄H₄) → O–Ru(EtCp)* + pyrrole), at about 10^0 s⁻¹. On SiO₂ part of that reaction's way has no calculated top, so the rate may be too high. On SiO₂ that reaction may have an easier way than the one that is given, so the rate may be too low. Its calculated uptake is at least tenfold faster on Pt(111) by r²SCAN+rVV10 and rev-vdW-DF2, but left undecided between the two by optB88-vdW. It's over 1 s⁻¹ on both by optB88-vdW. Its binding on Pt(111) has these doubts. The lowest pose, at -3.62 eV in r²SCAN+rVV10, has one of the molecule's own bonds open. It isn't taken as the bound molecule, as a reaction's path opens such a bond on its way. That can be easy, and a molecule that settles in that pose is held more firmly, and may face higher barriers, than is given. The program warned of the electronic state or energy of the bound molecule (unconfirmed nonmagnetic state). Its reaction on SiO₂ has these doubts. Its rate, and any one energy for its whole equation, let the by-product leave as the product takes its settled form, which has more bonds to the face. No barrier to that was searched for, so the rate is an upper limit. A path with a saddle 0.73 eV lower was passed over, for its poorer product or its other stages.", "r²SCAN+rVV10": 4.6, "rev-vdW-DF2": 4.8}, {"member": "bare Ru(0001)", "note": "By r²SCAN+rVV10, on Ru(0001) the precursor binds by 4.4 eV and stays, and is assumed to be taken up at every collision, which is an upper limit, as any barrier on its way in is left out. On Ru(0001) its bound state already has a bond far longer than in the gas, and so is partly reacted. On SiO₂ the precursor is taken up by reacting (O–H* + Ru(EtCp)(NC₄H₄) → O–Ru(EtCp)* + pyrrole), at about 10^0 s⁻¹. On SiO₂ part of that reaction's way has no calculated top, so the rate may be too high. On SiO₂ that reaction may have an easier way than the one that is given, so the rate may be too low. Its calculated uptake is at least tenfold faster on Ru(0001) by r²SCAN+rVV10 and rev-vdW-DF2, but left undecided between the two by optB88-vdW. It's over 1 s⁻¹ on both by optB88-vdW. Its binding on Ru(0001) has these doubts. The bound molecule comes within 2.4 Å of its periodic image, so its energy includes that contact. The bound molecule has a bond far longer than in the gas (Ru–C, by 99%), so it's only loosely called whole. Its binding, and the barriers that count from it, are those of a molecule that has already opened or partly come apart. Its reaction on SiO₂ has these doubts. Its rate, and any one energy for its whole equation, let the by-product leave as the product takes its settled form, which has more bonds to the face. No barrier to that was searched for, so the rate is an upper limit. A path with a saddle 0.73 eV lower was passed over, for its poorer product or its other stages.", "r²SCAN+rVV10": 4.6, "rev-vdW-DF2": 4.8}, {"member": "bare TiN(100)", "note": "By r²SCAN+rVV10, on TiN(100) the precursor is taken up by reacting (Ru(EtCp)(NC₄H₄) → C₁₁H₁₂NRu* + H*, by C–H scission, on the face's metal atoms), at about 10^4 s⁻¹. On TiN(100) the uptake is that into a deep minimum on that path, from which the rest of the reaction can be far slower. On TiN(100) that holds only if the H that it loses doesn't return. On SiO₂ the precursor is taken up by reacting (O–H* + Ru(EtCp)(NC₄H₄) → O–Ru(EtCp)* + pyrrole), at about 10^0 s⁻¹. On SiO₂ part of that reaction's way has no calculated top, so the rate may be too high. On SiO₂ that reaction may have an easier way than the one that is given, so the rate may be too low. Its calculated uptake is at least tenfold faster on TiN(100) by r²SCAN+rVV10 and rev-vdW-DF2, but left undecided between the two by optB88-vdW. It's over 1 s⁻¹ on both by optB88-vdW. Its binding on TiN(100) has these doubts. The lowest pose, at -2.58 eV in r²SCAN+rVV10, has one of the molecule's own bonds open. It isn't taken as the bound molecule, as a reaction's path opens such a bond on its way. That can be easy, and a molecule that settles in that pose is held more firmly, and may face higher barriers, than is given. Its reaction on TiN(100) has these doubts. Its path goes by a minimum 1.0 eV below the bound molecule in r²SCAN+rVV10, and then climbs 2.1 eV. The molecule is on the face by then, so this rate is that of its uptake, and the whole equation may be far slower. Its reaction on SiO₂ has these doubts. Its rate, and any one energy for its whole equation, let the by-product leave as the product takes its settled form, which has more bonds to the face. No barrier to that was searched for, so the rate is an upper limit. A path with a saddle 0.73 eV lower was passed over, for its poorer product or its other stages.", "r²SCAN+rVV10": 4.6, "rev-vdW-DF2": 3.3}, {"member": "bare W(110)", "note": "By r²SCAN+rVV10, on W(110) the precursor binds by 5.5 eV and stays, and is assumed to be taken up at every collision, which is an upper limit, as any barrier on its way in is left out. On W(110) its bound state already has a bond far longer than in the gas, and so is partly reacted. On SiO₂ the precursor is taken up by reacting (O–H* + Ru(EtCp)(NC₄H₄) → O–Ru(EtCp)* + pyrrole), at about 10^0 s⁻¹. On SiO₂ part of that reaction's way has no calculated top, so the rate may be too high. On SiO₂ that reaction may have an easier way than the one that is given, so the rate may be too low. Its calculated uptake is at least tenfold faster on W(110) by r²SCAN+rVV10 and rev-vdW-DF2, but left undecided between the two by optB88-vdW. It's over 1 s⁻¹ on both by optB88-vdW. Its binding on W(110) has these doubts. The bound molecule comes within 2.8 Å of its periodic image, so its energy includes that contact. The bound molecule has a bond far longer than in the gas (Ru–C, by 101%), so it's only loosely called whole. Its binding, and the barriers that count from it, are those of a molecule that has already opened or partly come apart. Its reaction on SiO₂ has these doubts. Its rate, and any one energy for its whole equation, let the by-product leave as the product takes its settled form, which has more bonds to the face. No barrier to that was searched for, so the rate is an upper limit. A path with a saddle 0.73 eV lower was passed over, for its poorer product or its other stages.", "r²SCAN+rVV10": 4.6, "rev-vdW-DF2": 4.8}, {"member": "bare cubic TaN(100), distorted", "note": "By r²SCAN+rVV10, on TaN(100) the precursor binds by 3.3 eV and stays, and is assumed to be taken up at every collision, which is an upper limit, as any barrier on its way in is left out. On TaN(100) its bound state already has a bond far longer than in the gas, and so is partly reacted. On SiO₂ the precursor is taken up by reacting (O–H* + Ru(EtCp)(NC₄H₄) → O–Ru(EtCp)* + pyrrole), at about 10^0 s⁻¹. On SiO₂ part of that reaction's way has no calculated top, so the rate may be too high. On SiO₂ that reaction may have an easier way than the one that is given, so the rate may be too low. Its calculated uptake is at least tenfold faster on TaN(100) by r²SCAN+rVV10 and rev-vdW-DF2, but left undecided between the two by optB88-vdW. It's over 1 s⁻¹ on both by optB88-vdW. Its binding on TaN(100) has these doubts. The bound molecule has a bond far longer than in the gas (Ru–C, by 93%), so it's only loosely called whole. Its binding, and the barriers that count from it, are those of a molecule that has already opened or partly come apart. The single point of the bound molecule has a force of 0.17 eV/Å, where the run that made its structure had 0.02. That run had no spin, and the single point has moments. Its reaction on SiO₂ has these doubts. Its rate, and any one energy for its whole equation, let the by-product leave as the product takes its settled form, which has more bonds to the face. No barrier to that was searched for, so the rate is an upper limit. A path with a saddle 0.73 eV lower was passed over, for its poorer product or its other stages. Our TaN(100) has only three planes, which may be too few. ", "r²SCAN+rVV10": 4.6, "rev-vdW-DF2": 4.8}, {"member": "wurtzite CoO(0001) with 5.7 bridging OH per nm² (a model of cobalt's native oxide)", "note": "By r²SCAN+rVV10, on oxidised Co the precursor is taken up by reacting (Ru(EtCp)(NC₄H₄) → C₁₁H₁₂NRu* + H*, by C–H scission, and then H₂O leaves to the gas, taking the face's OH with it), at about 10^3 s⁻¹. On oxidised Co part of that reaction's way has no calculated top, so the rate may be too high. On SiO₂ the precursor is taken up by reacting (O–H* + Ru(EtCp)(NC₄H₄) → O–Ru(EtCp)* + pyrrole), at about 10^0 s⁻¹. On SiO₂ part of that reaction's way has no calculated top, so the rate may be too high. On SiO₂ that reaction may have an easier way than the one that is given, so the rate may be too low. Its calculated uptake is at least tenfold faster on oxidised Co by r²SCAN+rVV10 and rev-vdW-DF2, but left undecided between the two by optB88-vdW and HSE06-D3(BJ). It's over 1 s⁻¹ on both by optB88-vdW and HSE06-D3(BJ). Its binding on oxidised Co has these doubts. The face has rearranged under the bound molecule, in that 1 of its Co–O bonds parted. The binding includes that, and no barrier to it was searched for. Its reaction on oxidised Co has these doubts. Its by-product was taken away and the rest relaxed. A short scan of any bond that held it met nothing harder than the reaction itself, but no saddle was searched for, so the rate is an upper limit. Its reaction energy is that of a lower form of the product, to which no way was calculated. Its reaction on SiO₂ has these doubts. Its rate, and any one energy for its whole equation, let the by-product leave as the product takes its settled form, which has more bonds to the face. No barrier to that was searched for, so the rate is an upper limit. A path with a saddle 0.73 eV lower was passed over, for its poorer product or its other stages. On the cobalt oxide, rev-vdW-DF2 and optB88-vdW nearly close the slab's gap (to 0.1 and 0.2 eV, against 0.9 in r²SCAN+rVV10 and 2.6 in HSE06-D3(BJ)), so their values there deserve less trust. For two layers' loss by heat they put the products 0.4 to 1.1 eV (18 to 36%) below r²SCAN+rVV10's, where HSE06-D3(BJ) put them 0.3 eV above.", "r²SCAN+rVV10": 3.2, "rev-vdW-DF2": 3.6}]}, {"quantity": "the precursor's binding energy on the first clean surface less that on the second, in eV, which is negative where the first binds it more strongly", "methods_and_checks": ["Plane-wave PAW DFT, on periodic slabs. Learned potentials quenched any glass and proposed the poses and paths, and r²SCAN+rVV10 refined the lowest, so it gives the structures, bond lengths and charges. The other functionals' energies are single points on those structures, with hybrids only where the slab has a gap. A lower pose or path may exist, and only a few sorts of first reaction were searched. This method's transition states missed our check against measurements: r²SCAN+rVV10 put 18 of 19, mostly of small molecules on silicon and metals, lower against the gas than experiments do, and was off by 0.38 eV on average (76% of their mean size, or 3.7 decades in a rate at 250 °C), and rev-vdW-DF2 by 0.30 eV (59%). A second check judged r²SCAN+rVV10's mean errors by pass marks that we fixed beforehand. Its measurements are mostly of small molecules, and its desorptions mostly of weakly bound ones, near 200 K. The 55 free-energy barriers to desorption from metals were 22% off, mostly too high, which passes, but is no better than guessing one value for all (rev-vdW-DF2 was 30% off, mostly too low, and misses). Without Au and Ag r²SCAN+rVV10's error is 32%, which would miss. The 31 on bare oxides and graphite were 18% off, which passes (rev-vdW-DF2 was 29% off, and misses). The 20 prefactors of desorption were 1.5 decades off, mostly too high, which only just passes, but is no better than guessing one value for all. The 16 free-energy barriers to a first reaction on metals were 26% off, mostly too low, which misses (rev-vdW-DF2 was 26% off, mostly too low, and misses). The 14 free-energy barriers to a layer's decomposition on metals were 51% off, mostly too high, which misses, and is no better than guessing one value for all (rev-vdW-DF2 was 50% off, and misses). The worst was four times too high, in a perfect layer that left its fragments no free site, and 3 more layers gave no value. The 10 chances that a precursor reacts at a collision were 4.2 decades off, too high in 8, which misses, and is no better than guessing one value for all (rev-vdW-DF2 was 4.0 decades off, too high in 8, and misses). About half of those references are our estimates from the dose that saturates a face, whereas the calculation is for its best site. The 12 chances that H₂ or CH₄ reacts at a collision with a metal were 1.6 decades off, too high in 12, which passes (rev-vdW-DF2 was 1.0 decades off, too high in 10, and passes). The 43 full layers' densities were 27% off, which misses. On metals the outcome was right for 42 of 43 molecules that react on heating, and 18 of 27 that leave whole, which misses. Another 5 of its slowest cases hadn't ended. No rate was checked for a precursor of Mo, Ru or Hf, on a native oxide, or for any precursor on a layer. These are calculated steps on ideal slabs, and no forecast of whether or where a film grows, even where the methods agree. A rule that we built on such steps called 22 of 50 published cases of selective deposition rightly (44%), where always saying “no selectivity” gets 25."], "members": [{"member": "Cu₂O(100) with 5.6 bridging OH per nm² (a model of copper's native oxide)", "r²SCAN+rVV10": 0.32, "rev-vdW-DF2": 0.48, "optB88-vdW": 0.54, "HSE06-D3(BJ)": 0.35}, {"member": "a disordered RuO₂ layer on Ru(0001), with 3.8 OH per nm² (a model of ruthenium's native oxide)", "r²SCAN+rVV10": -0.76, "rev-vdW-DF2": -0.47, "optB88-vdW": -0.46}, {"member": "amorphous Si₃N₄ with 4.3 NH₂ and 4.3 NH per nm²", "r²SCAN+rVV10": 0.55, "rev-vdW-DF2": 0.58, "optB88-vdW": 0.63, "HSE06-D3(BJ)": 0.58, "ωB97M-V": 0.43}, {"member": "amorphous WO₃ with 4.1 OH per nm² (a model of tungsten's native oxide)", "note": "Its binding on oxidised W has these doubts. D3's coefficients for W switch near these structures, by a step of about 0.13 eV for each such atom, so HSE06-D3(BJ)'s values are less sure.", "r²SCAN+rVV10": -0.03, "rev-vdW-DF2": 0.12, "optB88-vdW": 0.14, "HSE06-D3(BJ)": 0.03}, {"member": "bare C54-TiSi₂(001)", "note": "Its binding on TiSi₂(001) has these doubts. The bound molecule has a bond far longer than in the gas (Ru–C, by 91%), so it's only loosely called whole. Its binding, and the barriers that count from it, are those of a molecule that has already opened or partly come apart.", "r²SCAN+rVV10": -2.89, "rev-vdW-DF2": -2.74, "optB88-vdW": -2.57}, {"member": "bare Co(0001)", "note": "Its binding on Co(0001) has these doubts. The bound molecule comes within 2.3 Å of its periodic image, so its energy includes that contact. The bound molecule has a bond far longer than in the gas (Ru–C, by 97%), so it's only loosely called whole. Its binding, and the barriers that count from it, are those of a molecule that has already opened or partly come apart.", "r²SCAN+rVV10": -1.36, "rev-vdW-DF2": -1.3, "optB88-vdW": -1.02}, {"member": "bare Mo(110)", "note": "Its binding on Mo(110) has these doubts. The bound molecule has a bond far longer than in the gas (Ru–C, by 67%), so it's only loosely called whole. Its binding, and the barriers that count from it, are those of a molecule that has already opened or partly come apart.", "r²SCAN+rVV10": -2.96, "rev-vdW-DF2": -2.71, "optB88-vdW": -2.36}, {"member": "bare Pt(111)", "note": "Its binding on Pt(111) has these doubts. The lowest pose, at -3.62 eV in r²SCAN+rVV10, has one of the molecule's own bonds open. It isn't taken as the bound molecule, as a reaction's path opens such a bond on its way. That can be easy, and a molecule that settles in that pose is held more firmly, and may face higher barriers, than is given. The program warned of the electronic state or energy of the bound molecule (unconfirmed nonmagnetic state).", "r²SCAN+rVV10": -0.84, "rev-vdW-DF2": -0.5, "optB88-vdW": -0.34}, {"member": "bare Ru(0001)", "note": "Its binding on Ru(0001) has these doubts. The bound molecule comes within 2.4 Å of its periodic image, so its energy includes that contact. The bound molecule has a bond far longer than in the gas (Ru–C, by 99%), so it's only loosely called whole. Its binding, and the barriers that count from it, are those of a molecule that has already opened or partly come apart.", "r²SCAN+rVV10": -2.86, "rev-vdW-DF2": -2.49, "optB88-vdW": -2.12}, {"member": "bare TiN(100)", "note": "Its binding on TiN(100) has these doubts. The lowest pose, at -2.58 eV in r²SCAN+rVV10, has one of the molecule's own bonds open. It isn't taken as the bound molecule, as a reaction's path opens such a bond on its way. That can be easy, and a molecule that settles in that pose is held more firmly, and may face higher barriers, than is given.", "r²SCAN+rVV10": -0.15, "rev-vdW-DF2": 0.02, "optB88-vdW": 0.1}, {"member": "bare W(110)", "note": "Its binding on W(110) has these doubts. The bound molecule comes within 2.8 Å of its periodic image, so its energy includes that contact. The bound molecule has a bond far longer than in the gas (Ru–C, by 101%), so it's only loosely called whole. Its binding, and the barriers that count from it, are those of a molecule that has already opened or partly come apart.", "r²SCAN+rVV10": -4.05, "rev-vdW-DF2": -3.54, "optB88-vdW": -3.1}, {"member": "bare cubic TaN(100), distorted", "note": "Its binding on TaN(100) has these doubts. The bound molecule has a bond far longer than in the gas (Ru–C, by 93%), so it's only loosely called whole. Its binding, and the barriers that count from it, are those of a molecule that has already opened or partly come apart. The single point of the bound molecule has a force of 0.17 eV/Å, where the run that made its structure had 0.02. That run had no spin, and the single point has moments. Our TaN(100) has only three planes, which may be too few. ", "r²SCAN+rVV10": -1.81, "rev-vdW-DF2": -1.49, "optB88-vdW": -1.4}, {"member": "wurtzite CoO(0001) with 5.7 bridging OH per nm² (a model of cobalt's native oxide)", "note": "Its binding on oxidised Co has these doubts. The face has rearranged under the bound molecule, in that 1 of its Co–O bonds parted. The binding includes that, and no barrier to it was searched for. On the cobalt oxide, rev-vdW-DF2 and optB88-vdW nearly close the slab's gap (to 0.1 and 0.2 eV, against 0.9 in r²SCAN+rVV10 and 2.6 in HSE06-D3(BJ)), so their values there deserve less trust. For two layers' loss by heat they put the products 0.4 to 1.1 eV (18 to 36%) below r²SCAN+rVV10's, where HSE06-D3(BJ) put them 0.3 eV above.", "r²SCAN+rVV10": -0.04, "rev-vdW-DF2": 0.22, "optB88-vdW": 0.26, "HSE06-D3(BJ)": 0.23}]}]}